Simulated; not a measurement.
{"formula": "CuGaSnS4", "space_group": "I-4", "property": "Bader charges", "method": {"name": "r²SCAN, with Bader's analysis of the density", "program": "our DFT code", "known_error": "In our tests on over 100 crystals, our DFT code's and VASP's mean charges of an element differed by 0.01 e in the median, and by about 0.3 e at most, in perchlorates, where our DFT code's match a calculation with all the electrons."}, "notes": ["A Bader charge is not an oxidation state: in a salt it's usually smaller, and in an alloy it also counts how the atoms share the space.", "Our own script averages the atoms' charges, and gives any maximum of the density on a bond between two like atoms of a non-metal or metalloid to those atoms.", "The values leave out spin–orbit coupling.", "The remaining notes are on the crystal's structure and ground state.", "r²SCAN puts Cu's and Ag's filled d levels too high, so such a compound's gap is typically 0.6 to 1.1 eV too narrow, and can close."], "structure": {"cell": {"a": 5.425, "c": 10.465}, "sites": [["Cu", "2a", 0, 0, 0], ["Ga", "2c", 0, 0.5, 0.25], ["Sn", "2b", 0, 0, 0.5], ["S", "8g", 0.2387, 0.2416, 0.8676]], "relaxed_in": "r²SCAN", "starting_structure": "a calculated one, made by putting other elements into a structure from the Materials Project or the Crystallography Open Database and relaxing it with the learned potential PET-OMat"}, "values": {"mean_charges_e": {"Cu": 0.54, "Ga": 1.3, "Sn": 1.56, "S": -0.85}, "mean_basin_volumes_Å3": {"Cu": 14.1, "Ga": 12.5, "Sn": 18.5, "S": 27.2}}, "ground_state": {"method": "r²SCAN", "program": "our DFT code", "energy_above_hull_meV_per_atom": 32, "magnetic_order": "none"}, "run_times": {"this_property": ["Our DFT code, r²SCAN single point with Bader charges (7 atoms, 245 k-points): 13 s on 4 vCPUs (AMD EPYC)."]}}